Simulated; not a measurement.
{"formula": "InBr", "space_group": "I4_1/amd", "property": "band gap", "method": {"name": "HSE06, without phonons or spin–orbit coupling, but for the values that name the coupling", "program": "dft", "known_error": "In our tests on 31 oxides and halides of Zn, Cd, Ga, In, Ge, Sn or Sb, HSE06's gap was nearly always narrower than the measured one, by 0.55 eV on average."}, "notes": ["HSE06's band edges were sought on its k-mesh, at points where the ground state's bands lie at or near their edges, and where its own levels pointed to a narrower gap. So a place that symmetry doesn't fix is usually taken from those bands, and is only rough.", "Coordinates of k are in the reciprocal axes of the conventional cell."], "structure": {"origin_choice": 2, "cell": {"a": 4.516, "c": 24.469}, "sites": [["In", "8e", 0, 0.25, 0.0523], ["Br", "8e", 0, 0.25, 0.1742]], "relaxed_in": "r²SCAN+rVV10", "starting_structure": "a calculated one from the Alexandria database"}, "values": {"band_gap_eV": 1.35, "gap_type": "indirect", "valence_top_at": "near k = (0.48, 0, 0)", "conduction_bottom_at": "near k = (0.35, 0, 0.94)", "least_direct_gap_eV": 1.63, "least_direct_gap_at": "near k = (0.41, 0, 1)", "band_gap_with_spin_orbit_eV": 1.33}, "measured": ["Measured on InBr (Cmcm): band gap 2.13 eV (single crystal, 2 K, wavelength-modulated absorption).", "Measured on InBr (Cmcm): smallest direct gap 2.33 eV (2 K, polarised reflection)."], "ground_state": {"method": "r²SCAN+rVV10", "program": "dft", "energy_above_hull_meV_per_atom": 0, "band_gap_eV": 1.11, "magnetic_order": "none"}, "notes_on_the_results": {"notes": ["At their nearest, the two edges' k-points lie 0.23 Å⁻¹ apart.", "The gap with spin–orbit coupling is HSE06's, less the 0.02 eV that the coupling takes from the gap in r²SCAN on this structure.", "The remaining notes are on the crystal's structure and ground state.", "The crystal's relaxation began in space group C2/c with 8 atoms in the primitive cell, and ended within 0.03 Å of the higher symmetry of space group I4_1/amd."]}, "run_times": {"this_property": ["HSE06 single point with band energies (8 atoms, 75 k-points, bands at 6 k-points): 29 s on 16 vCPUs (Intel Xeon).", "r²SCAN single point, 2 runs (8 atoms): 5 s (48 k-points) and 26 s (147 k-points) on 4 vCPUs (Intel Xeon).", "r²SCAN single point with band energies (8 atoms, 48 k-points, bands at 106 k-points): 7 s on 16 vCPUs (Intel Xeon).", "r²SCAN single point with band energies, 3 runs (8 atoms, 48 k-points): from 15 s (bands at 15 k-points) to 27 s (bands at 66 k-points) on 4 vCPUs (Intel Xeon), summing to 62 s.", "r²SCAN+SOC single point with band energies (8 atoms, 48 k-points, with a search for the band edges over many further k-points): 16 s on 16 vCPUs (Intel Xeon).", "Together these used 20 vCPU-minutes.", "Of these, the runs added for a study of the band edges with spin–orbit coupling (methods run: r²SCAN, r²SCAN+SOC) used 12 vCPU-minutes.", "A calculation may also rest on runs that weren't added for it."]}}